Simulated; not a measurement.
{"formula": "Rb2EuGaSi4O12", "space_group": "C2/c", "property": "Mössbauer parameters", "of": {"nucleus": "151Eu"}, "method": {"name": "r²SCAN", "program": "dft", "known_error": "In our tests its isomer shifts missed 26 measured ones by 1.3 mm/s on average, of a range of 14."}, "notes": ["The parameters are for atoms at rest. Velocities are for the γ ray of 21.54 keV. The coupling is eQVzz, for the ground level's tabulated quadrupole moment Q of +903 mb (Stone, IAEA, INDC(NDS)-0833, 2021).", "The isomer shift is against EuF₃, from the density at the nucleus by a straight line that is fitted to the measured shifts of 26 sites. It spreads the shifts of Eu(II) about half as widely again as they are measured. For Eu(III) it has held only in oxides and a fluoride. Beside Cl and Br, r²SCAN left that ion partly divalent, and its shift 4 mm/s too low. We haven't compared this nucleus's calculated couplings with measured ones.", "Spin–orbit coupling is left out, which can move the gradients at and beside Eu. In our tests it moved some heavy elements' by next to nothing, and Bi's in Bi₂Se₃ by over half.", "The gradients are those of the magnetic state, whose order, uneven filling of the orbitals or slight distortion can give a site a gradient or an asymmetry that the structure's symmetry forbids.", "The line was fitted to shifts from −13.6 to +0.8 mm/s, so one outside that range may be further off.", "The remaining notes are on the crystal's structure and ground state.", "r²SCAN puts Eu's filled 4f levels too high, which narrows the gap of a compound of divalent Eu or closes it, and its volume can be 5% too small. It also binds trivalent Eu too weakly, by about 0.6 eV for each Eu atom beyond its usual error, in our test against measurement.", "Beside the open 4f shell of trivalent Ce, Eu or Yb, the gap in r²SCAN usually opens at the 4f levels, and was 4 to 8 times too narrow in our tests on five oxides.", "r²SCAN can choose the wrong magnetic order, or give one to a crystal that really has none."], "caution": "The crystal's structure or ground state is in some doubt; see the notes after the results.", "values": {"sites": {"Eu": {"isomer_shift_mm_per_s": 1.5, "quadrupole_coupling_mm_per_s": null}}}, "structure": {"cell": {"a": 27.12, "b": 7.354, "c": 14.936, "beta": 123.51}, "sites": [["Rb", "8f", 0.0348, 0.237, 0.4544], ["Rb", "8f", 0.1917, 0.0039, 0.9647], ["Eu", "8f", 0.231, 0.2179, 0.7501], ["Ga", "8f", 0.0694, 0.1991, 0.7258], ["Si", "8f", 0.0625, 0.2694, 0.9229], ["Si", "8f", 0.1194, 0.1404, 0.1617], ["Si", "8f", 0.1618, 0.4753, 0.2961], ["Si", "8f", 0.167, 0.4713, 0.5082], ["O", "8f", 0.005, 0.3237, 0.6201], ["O", "8f", 0.0675, 0.1381, 0.8417], ["O", "8f", 0.0727, 0.0101, 0.1655], ["O", "8f", 0.0927, 0.1536, 0.0334], ["O", "8f", 0.0974, 0.4598, 0.9427], ["O", "8f", 0.1124, 0.3426, 0.201], ["O", "8f", 0.1395, 0.3143, 0.7717], ["O", "8f", 0.1717, 0.2946, 0.5755], ["O", "8f", 0.1754, 0.4035, 0.4113], ["O", "8f", 0.1871, 0.0767, 0.2287], ["O", "8f", 0.212, 0.3653, 0.0741], ["O", "8f", 0.2221, 0.4789, 0.3]], "relaxed_in": "r²SCAN", "starting_structure": "a measured one from the Crystallography Open Database"}, "ground_state": {"method": "r²SCAN", "program": "dft", "energy_above_hull_meV_per_atom": 0, "magnetic_order": "ferromagnetic", "kind_of_order_is_decided_in_this_method": false}, "notes_on_the_results": {"notes": ["At Eu the calculation gives a quadrupole coupling eQVzz of ±16.17 mm/s, from Vzz = ±12.9 and η = 1.00, with Vzz in 10²¹ V/m².", "No quadrupole coupling is given as a value, since the f shell isn't half full, and this calculation can't be relied on for which of its orbitals are filled.", "No hyperfine field is given, since in our tests at Eu and Gd its contact part was 3 to 8 times the whole measured field.", "The remaining notes are on the crystal's structure and ground state.", "Its Eu has a moment of about 6 μB, which marks it as trivalent, or nearly so. The real trivalent ion has no moment in its ground state, since its orbital moment, which is left out here, cancels its spin. r²SCAN also puts its one empty majority-spin 4f level at or just above the Fermi level, which closes any real gap or makes it far too narrow.", "The magnetic order is undecided, since the lowest states are too close to rank with confidence."]}, "run_times": {"this_property": ["r²SCAN single point with electric field gradients (80 atoms, 40 k-points, spin-polarised): 9.5 min on 32 vCPUs (Intel Xeon)."]}}